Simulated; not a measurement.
{"formula": "Ca2HfRuO6", "space_group": "P2_1/c", "property": "infrared spectrum", "method": {"name": "PBEsol+U (U = 3.5 eV on Ru), from the harmonic vibrations at Γ and the Born charges", "program": "dft", "known_error": "In our tests of r²SCAN on 200 measured infrared and Raman lines of 41 crystals, half of the frequencies were within 1.6% and nine in ten within 7%, soft ones worst, but no intensity was compared with a measurement; none of those tests was on a magnet or was in PBEsol+U."}, "notes": ["By symmetry, the optical modes are 12Ag + 12Bg, seen in Raman spectra alone; and 17Au + 16Bu, seen in infrared spectra alone.", "Only a few kinds of bond are examined in naming a mode's motion, so it may also stretch others.", "The lines are at their harmonic, transverse frequencies. Stability away from Γ wasn't calculated. Intensities are areas, averaged over directions and for a mole of the formula as it's written. A relative one has the largest as 100, and is null where symmetry forbids the line. Brackets give the direction of the field that is absorbed. Only the main shares of the kinetic energy are given.", "HSE06, or a U, can also open a gap in a crystal that is really a metal, and an insulator's response then doesn't apply to it.", "The remaining notes are on the crystal's structure and ground state.", "Without a U, r²SCAN can turn an insulating oxide or halide with moments into a metal.", "The magnetic orders were compared without spin–orbit coupling, which is strong on Ru, and can change which is lowest.", "r²SCAN can give a metal moments that are too large, or that the real one lacks, and can choose the wrong order."], "caution": "Some of these results are doubtful; see the notes after them.", "structure": {"cell": {"a": 5.472, "b": 5.635, "c": 9.457, "beta": 124.37}, "sites": [["Ca", "4e", 0.2677, 0.0548, 0.7526], ["Hf", "2a", 0, 0, 0], ["Ru", "2d", 0.5, 0, 0.5], ["O", "4e", 0.1596, 0.028, 0.2561], ["O", "4e", 0.2546, 0.6994, 0.0482], ["O", "4e", 0.3518, 0.2058, 0.0501]], "relaxed_in": "r²SCAN", "starting_structure": "a calculated one from the Alexandria database"}, "values": {"infrared_active_lines": 33, "strongest_line_cm-1": 552, "its_intensity_km_per_mol": 1944, "total_intensity_km_per_mol": 12466, "highest_polar_longitudinal_frequency_cm-1": 728, "lines": [{"frequency_cm-1": 93, "symmetry": "Au (∥ b)", "relative_intensity": 0, "raman_active": false, "kinetic_energy": "Hf 59%"}, {"frequency_cm-1": 103, "symmetry": "Bu (⊥ b)", "relative_intensity": 0, "raman_active": false, "kinetic_energy": "Hf 72%"}, {"frequency_cm-1": 128, "symmetry": "Au (∥ b)", "relative_intensity": 0, "raman_active": false, "kinetic_energy": "Hf 59%, Ca 19%, Ru 15%"}, {"frequency_cm-1": 136, "symmetry": "Au (∥ b)", "relative_intensity": 0, "raman_active": false, "kinetic_energy": "Ca 41%, Hf 35%, Ru 16%"}, {"frequency_cm-1": 146, "symmetry": "Ag", "relative_intensity": null, "raman_active": true, "kinetic_energy": "O 57%, Ca 43%"}, {"frequency_cm-1": 149, "symmetry": "Bu (⊥ b)", "relative_intensity": 9, "raman_active": false, "kinetic_energy": "Ca 38%, O 29%, Ru 28%"}, {"frequency_cm-1": 168, "symmetry": "Bg", "relative_intensity": null, "raman_active": true, "kinetic_energy": "Ca 68%, O 32%"}, {"frequency_cm-1": 170, "symmetry": "Au (∥ b)", "relative_intensity": 0, "raman_active": false, "kinetic_energy": "Ca 64%, Ru 23%"}, {"frequency_cm-1": 170, "symmetry": "Ag", "relative_intensity": null, "raman_active": true, "kinetic_energy": "Ca 83%, O 17%"}, {"frequency_cm-1": 171, "symmetry": "Bu (⊥ b)", "relative_intensity": 4, "raman_active": false, "kinetic_energy": "Ca 65%, Hf 20%"}, {"frequency_cm-1": 182, "symmetry": "Ag", "relative_intensity": null, "raman_active": true, "kinetic_energy": "Ca 85%"}, {"frequency_cm-1": 183, "symmetry": "Bg", "relative_intensity": null, "raman_active": true, "kinetic_energy": "O 61%, Ca 39%"}, {"frequency_cm-1": 194, "symmetry": "Bu (⊥ b)", "relative_intensity": 4, "raman_active": false, "kinetic_energy": "Ca 65%, Hf 19%"}, {"frequency_cm-1": 204, "symmetry": "Au (∥ b)", "relative_intensity": 8, "raman_active": false, "kinetic_energy": "Ru 44%, O 30%"}, {"frequency_cm-1": 209, "symmetry": "Au (∥ b)", "relative_intensity": 1, "raman_active": false, "kinetic_energy": "Ca 50%, Hf 34%"}, {"frequency_cm-1": 209, "symmetry": "Bg", "relative_intensity": null, "raman_active": true, "kinetic_energy": "O 58%, Ca 42%"}, {"frequency_cm-1": 217, "symmetry": "Bg", "relative_intensity": null, "raman_active": true, "kinetic_energy": "Ca 51%, O 49%"}, {"frequency_cm-1": 219, "symmetry": "Bu (⊥ b)", "relative_intensity": 52, "raman_active": false, "kinetic_energy": "Hf 34%, O 33%, Ru 28%"}, {"frequency_cm-1": 227, "symmetry": "Bu (⊥ b)", "relative_intensity": 37, "raman_active": false, "kinetic_energy": "Hf 41%, O 27%, Ru 23%"}, {"frequency_cm-1": 229, "symmetry": "Bg", "relative_intensity": null, "raman_active": true, "kinetic_energy": "Ca 76%, O 24%"}, {"frequency_cm-1": 235, "symmetry": "Ag", "relative_intensity": null, "raman_active": true, "kinetic_energy": "O 51%, Ca 49%"}, {"frequency_cm-1": 237, "symmetry": "Au (∥ b)", "relative_intensity": 33, "raman_active": false, "kinetic_energy": "Ru 36%, O 26%, Hf 21%"}, {"frequency_cm-1": 258, "symmetry": "Au (∥ b)", "relative_intensity": 0, "raman_active": false, "kinetic_energy": "O 78%"}, {"frequency_cm-1": 267, "symmetry": "Ag", "relative_intensity": null, "raman_active": true, "kinetic_energy": "O 99%"}, {"frequency_cm-1": 274, "symmetry": "Bu (⊥ b)", "relative_intensity": 4, "raman_active": false, "kinetic_energy": "Ca 52%, O 24%"}, {"frequency_cm-1": 275, "symmetry": "Au (∥ b)", "relative_intensity": 0, "raman_active": false, "kinetic_energy": "O 79%"}, {"frequency_cm-1": 282, "symmetry": "Ag", "relative_intensity": null, "raman_active": true, "kinetic_energy": "O 72%, Ca 28%"}, {"frequency_cm-1": 285, "symmetry": "Bg", "relative_intensity": null, "raman_active": true, "kinetic_energy": "O 90%"}, {"frequency_cm-1": 289, "symmetry": "Bu (⊥ b)", "relative_intensity": 6, "raman_active": false, "kinetic_energy": "O 74%, Ru 19%"}, {"frequency_cm-1": 299, "symmetry": "Au (∥ b)", "relative_intensity": 0, "raman_active": false, "kinetic_energy": "O 41%, Ca 35%"}, {"frequency_cm-1": 313, "symmetry": "Bu (⊥ b)", "relative_intensity": 3, "raman_active": false, "kinetic_energy": "O 75%, Ru 19%"}, {"frequency_cm-1": 330, "symmetry": "Bg", "relative_intensity": null, "raman_active": true, "kinetic_energy": "O 91%"}, {"frequency_cm-1": 336, "symmetry": "Ag", "relative_intensity": null, "raman_active": true, "kinetic_energy": "O 94%"}, {"frequency_cm-1": 345, "symmetry": "Au (∥ b)", "relative_intensity": 11, "raman_active": false, "kinetic_energy": "O 86%"}, {"frequency_cm-1": 354, "symmetry": "Au (∥ b)", "relative_intensity": 30, "raman_active": false, "kinetic_energy": "O 54%, Ru 42%"}, {"frequency_cm-1": 363, "symmetry": "Bu (⊥ b)", "relative_intensity": 33, "raman_active": false, "kinetic_energy": "O 62%, Ru 27%"}, {"frequency_cm-1": 372, "symmetry": "Bu (⊥ b)", "relative_intensity": 9, "raman_active": false, "kinetic_energy": "O 64%, Ru 29%"}, {"frequency_cm-1": 380, "symmetry": "Ag", "relative_intensity": null, "raman_active": true, "kinetic_energy": "O 99%"}, {"frequency_cm-1": 388, "symmetry": "Bu (⊥ b)", "relative_intensity": 54, "raman_active": false, "kinetic_energy": "O 75%, Ru 20%"}, {"frequency_cm-1": 401, "symmetry": "Ag", "relative_intensity": null, "raman_active": true, "kinetic_energy": "O 100%"}, {"frequency_cm-1": 403, "symmetry": "Bg", "relative_intensity": null, "raman_active": true, "kinetic_energy": "O 98%"}, {"frequency_cm-1": 404, "symmetry": "Bu (⊥ b)", "relative_intensity": 9, "raman_active": false, "kinetic_energy": "O 89%"}, {"frequency_cm-1": 407, "symmetry": "Au (∥ b)", "relative_intensity": 2, "raman_active": false, "kinetic_energy": "O 78%, Ru 18%"}, {"frequency_cm-1": 437, "symmetry": "Bg", "relative_intensity": null, "raman_active": true, "kinetic_energy": "O 99%"}, {"frequency_cm-1": 440, "symmetry": "Au (∥ b)", "relative_intensity": 7, "raman_active": false, "kinetic_energy": "O 88%"}, {"frequency_cm-1": 475, "symmetry": "Ag", "relative_intensity": null, "raman_active": true, "kinetic_energy": "O 98%", "motion": "stretches Hf–O"}, {"frequency_cm-1": 529, "symmetry": "Bu (⊥ b)", "relative_intensity": 8, "raman_active": false, "kinetic_energy": "O 91%", "motion": "stretches Ru–O and Hf–O"}, {"frequency_cm-1": 536, "symmetry": "Au (∥ b)", "relative_intensity": 99, "raman_active": false, "kinetic_energy": "O 93%", "motion": "stretches Ru–O and Hf–O"}, {"frequency_cm-1": 541, "symmetry": "Bu (⊥ b)", "relative_intensity": 99, "raman_active": false, "kinetic_energy": "O 93%", "motion": "stretches Ru–O and Hf–O"}, {"frequency_cm-1": 543, "symmetry": "Au (∥ b)", "relative_intensity": 12, "raman_active": false, "kinetic_energy": "O 91%", "motion": "stretches Ru–O and Hf–O"}, {"frequency_cm-1": 550, "symmetry": "Au (∥ b)", "relative_intensity": 3, "raman_active": false, "kinetic_energy": "O 88%", "motion": "stretches Ru–O and Hf–O"}, {"frequency_cm-1": 552, "symmetry": "Bu (⊥ b)", "relative_intensity": 100, "raman_active": false, "kinetic_energy": "O 95%", "motion": "stretches Ru–O and Hf–O"}, {"frequency_cm-1": 619, "symmetry": "Bg", "relative_intensity": null, "raman_active": true, "kinetic_energy": "O 99%", "motion": "stretches Hf–O and Ru–O"}, {"frequency_cm-1": 644, "symmetry": "Ag", "relative_intensity": null, "raman_active": true, "kinetic_energy": "O 100%", "motion": "stretches Ru–O and Hf–O"}, {"frequency_cm-1": 728, "symmetry": "Bg", "relative_intensity": null, "raman_active": true, "kinetic_energy": "O 98%", "motion": "stretches Hf–O and Ru–O"}, {"frequency_cm-1": 742, "symmetry": "Bg", "relative_intensity": null, "raman_active": true, "kinetic_energy": "O 100%", "motion": "stretches Hf–O and Ru–O"}, {"frequency_cm-1": 778, "symmetry": "Ag", "relative_intensity": null, "raman_active": true, "kinetic_energy": "O 100%", "motion": "stretches Hf–O and Ru–O"}]}, "ground_state": {"method": "r²SCAN", "program": "dft", "energy_above_hull_meV_per_atom": 25, "magnetic_order": "ferromagnetic"}, "notes_on_the_results": {"notes": ["In r²SCAN the gap is under 0.3 eV, so the crystal was relaxed again in PBEsol+U, with a U of 3.5 eV on Ru. These results are for that crystal, and the structure that is given is the one from which it began. The new cell is 1.0% smaller, and its gap on the k-mesh is 0.80 eV.", "The second strongest line, at 536 cm⁻¹, is 99% as strong as the strongest, so a small error could make them change places.", "The Born charges, as means over directions and each element's atoms, are 2.49 for Ca, 6.44 for Hf, 4.70 for Ru and −2.68 for O. A line's dipole needn't follow from the mean Born charges, since their principal values run from −4.91 to −1.49 for O.", "The crystal has no gap in r²SCAN, and a separate run found one of 1.44 eV in HSE06. That gap is without spin–orbit coupling, which could narrow or close it.", "The remaining notes are on the crystal's structure and ground state.", "The gap depends on the magnetic order: on the k-points of the final runs in r²SCAN, an order with opposed spins at +8.0 meV per Ru has a gap of about 0.3 eV, where the given order has none."]}, "run_times": {"this_property": ["PBEsol+U single point, 4 runs (20 atoms, spin-polarised): from 13 s (24 k-points, light settings) to 34 s (36 k-points) on 4 vCPUs (Intel Xeon), summing to 91 s.", "PBEsol+U single point, 2 runs (20 atoms, spin-polarised): 26 s (160 k-points) and 52 s (192 k-points) on 16 vCPUs (Intel Xeon).", "PBEsol+U search for the lowest filling of the orbitals, 2 runs (20 atoms, 12 k-points, spin-polarised, light settings): 18 s to 5.7 min each on 4 vCPUs (Intel Xeon).", "PBEsol+U relaxation (20 atoms, 72 k-points, spin-polarised, 13 steps): 65 s on 16 vCPUs (Intel Xeon).", "PBEsol+U single point with band energies, 3 runs (20 atoms, 160 k-points, spin-polarised): from 11 s (bands at 44 k-points) to 52 s (bands at 164 k-points) on 16 vCPUs, summing to 84 s.", "PBEsol+U DFPT Γ-point phonons, permittivity and Born charges with their ground state (20 atoms, 96 k-points, further k-points of its own for the field's response, spin-polarised): 9.8 min on 16 vCPUs (Intel Xeon).", "Together these used 4.1 vCPU-hours."]}}